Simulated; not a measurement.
{"formula": "Zr3Ir7Si4", "space_group": "C2/m", "property": "optical response and colour of a metal", "method": {"name": "r²SCAN", "program": "dft", "known_error": "In our tests on 21 metals, its reflectance near 633 nm missed the measured one by 4 percentage points in the median, but by 19 to 28 in copper, TiN and AuAl₂, and in an earlier test by 38 in VN."}, "notes": ["The spectrum is that of independent particles, without local fields or spin–orbit coupling. The free electrons' damping isn't calculated, but taken as 0.1 eV. The transitions between bands are smeared by 0.1 eV, and their lifetimes, which would smooth peaks and dips, are left out.", "A reflectance is a flat surface's at normal incidence, and the colour is that of its mirror reflection in daylight. They and ε are means over polarisations. The film is free-standing and has that mean ε, and the sunlight is AM1.5G. The sphere is far smaller than the wavelength, and a value for a range is a mean over photon energy.", "The lowest plasmon is taken as the first energy at which ε₁ rises through zero with an ε₂ under 2, or under 5 if that zero is sharp. The strongest peak of energy loss can lie far higher. Over 8 eV ε₁ often grazes zero, so the plasmon can be many eV wide, and another zero could have counted. Its energy hasn't been tested against measurement."], "structure": {"cell": {"a": 14.677, "b": 3.922, "c": 8.97, "beta": 123.72}, "sites": [["Zr", "2a", 0, 0, 0], ["Zr", "4i", 0.327, 0, 0.3319], ["Ir", "2c", 0, 0, 0.5], ["Ir", "4i", 0.1642, 0, 0.429], ["Ir", "4i", 0.3055, 0, 0.9584], ["Ir", "4i", 0.4928, 0, 0.7202], ["Si", "4i", 0.1133, 0, 0.835], ["Si", "4i", 0.3328, 0, 0.7267]], "relaxed_in": "r²SCAN", "starting_structure": "a guess, made by putting other elements into another crystal's structure, and relaxing or resizing it with learned potentials"}, "values": {"unscreened_plasma_energy_of_free_electrons_eV": 2.87, "least_unscreened_plasma_energy_over_polarisations_eV": 2.54, "polarisation_of_plasmon_and_onset": "in the direction in which the crystal conducts best", "lowest_plasmon_eV": 23.05, "interband_onset_eV": null, "reflectance_percent": {"450 nm": 50, "550 nm": 50, "633 nm": 50, "650 nm": 51}, "permittivity_at_633_nm": {"ε1": 9.4, "ε2": 21}, "interband_ε2": {"0.5 eV": 47, "0.75 eV": 26, "1 eV": 28, "1.25 eV": 25, "1.5 eV": 25, "2 eV": 21, "3 eV": 18, "5 eV": 9.9}, "colour_CIELAB": {"L*": 76, "a*": 1, "b*": 1, "C*": 1}, "sunlight_absorbed_by_an_opaque_piece_percent": 47, "daylight_through_a_10_nm_film_percent": 21, "width_of_hyperbolic_range_eV": 0.0, "absorption_of_a_small_sphere_in_water_um2_per_um3": {"400 to 700 nm": 10, "700 to 1350 nm": 4.1}, "mean_interband_ε2_from_800_to_2500_nm": 28}, "ground_state": {"method": "r²SCAN", "program": "dft", "energy_above_hull_meV_per_atom": 0, "magnetic_order": "none"}, "notes_on_the_results": {"notes": ["The free electrons' plasma energy is 2.87 eV (3.3 at 19° from c, 2.7 along b and 2.5 at 53° from a). The plasmon is given for light polarised in the direction in which the crystal conducts best. That polarisation's ε₁ first rises through zero at 0.79 eV, but with an ε₂ of 28 that is too damped to count as a plasmon. The lowest zero that is sharp, or has little loss, is the plasmon at 23.05 eV.", "For light polarised in the direction in which the crystal conducts best, the ε₂ of the transitions between bands is already over 1 at 0.3 eV, the lowest energy that is looked at, so no onset is given. A clear window, in which it stays under 1 just above the plasmon, is looked for only where the plasmon lies under 5 eV.", "At 633 nm, depending on the polarisation, the reflectance runs from 49 to 52%, a contrast of 2 points by the unrounded values.", "The absorption of a small sphere of it in water has no strong, clear peak between 0.5 and 5 eV, but rises to 47 μm² per μm³ by 5 eV. The sphere's plasmon needs ε₁ near −3.5 and a small ε₂.", "From 4.46 eV to 6.31 eV, ε₁ is negative for one polarisation and positive for another, and that is the widest of several such stretches. But to count as hyperbolic it has to be larger in size than ε₂ in both, and no such range is 0.05 eV wide. Within that stretch it comes nearest at 4.92 eV, where ε is −1.9 + 10i at 12° from c and 1.5 + 10i at 21° from a."]}, "run_times": {"this_property": ["r²SCAN single point with independent-particle optics (14 atoms, 288 k-points, 203 bands, k·p interpolation between the k-points): 87 s on 16 vCPUs (AMD EPYC)."]}}